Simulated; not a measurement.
{"formula": "Nb2Rh2In", "space_group": "P4/mbm", "property": "Bader charges", "method": {"name": "r²SCAN, with Bader's analysis of the density", "program": "our DFT code", "known_error": "In our tests on over 100 crystals, our DFT code's and VASP's mean charges of an element differed by 0.01 e in the median, and by about 0.3 e at most, in perchlorates, where our DFT code's match a calculation with all the electrons."}, "notes": ["A Bader charge is not an oxidation state: in a salt it's usually smaller, and in an alloy it also counts how the atoms share the space.", "Our own script averages the atoms' charges, and gives any maximum of the density on a bond between two like atoms of a non-metal or metalloid to those atoms.", "Electrons between the atoms, as in an electride, count as an atom's unless the density has a maximum there."], "values": {"mean_charges_e": {"Nb": 1.19, "Rh": -1.18, "In": -0.01}, "mean_basin_volumes_Å3": {"Nb": 14.1, "Rh": 18.7, "In": 20.1}}, "structure": {"cell": {"a": 7.603, "c": 2.964}, "sites": [["Nb", "4g", 0.1657, 0.6657, 0], ["Rh", "4h", 0.3719, 0.8719, 0.5], ["In", "2b", 0, 0, 0.5]], "relaxed_in": "r²SCAN", "starting_structure": "a calculated one from the Alexandria database"}, "ground_state": {"method": "r²SCAN", "program": "our DFT code", "energy_above_hull_meV_per_atom": 46, "magnetic_order": "none"}, "run_times": {"this_property": ["Our DFT code, r²SCAN single point with Bader charges (10 atoms, 500 k-points): 27 s on 4 vCPUs (AMD EPYC)."]}}